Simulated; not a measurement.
{"series": "Capture at the (0/-1) level of Ge_Si in β-Si₃N₄, alone and with a neighbouring defect", "what_changes": "the neighbour", "about": "These values are gathered from the members' own records, and the series may have further members that aren't given here. A pair of members is compared in the methods that have both. The methods disagree on it if two put it in opposite orders, each by more than any stated margin, and it's otherwise too close to tell if one is within that margin. Signs are counted likewise. A percentage is null where the mean size is within the margin. Agreement between methods doesn't show that they're right.", "quantities": [{"quantity": "the level above the valence band, in eV", "methods_and_checks": ["DFT, in supercells of 120 to 224 sites, with the screened hybrid HSE06, r²SCAN with 1/ε∞ of exact exchange (DD-r²SCAN), the middle-range hybrid HISS and plain r²SCAN. Each has its own band edges and its own curves, along the line between the two charges' minima. A small v is a vacancy. HSE06's levels passed their lab check, missing 55 measured ones, mostly in Si, Ge and GaN, by 0.13 eV on average (10% of the gap), while HISS's and r²SCAN's failed it. HSE06's differences within a host missed by 0.14 eV, nearly their own mean size, its only three in oxides were about 0.4 eV too shallow, and no gate oxide or silicon nitride was checked."], "members": [{"member": "Ge_Si", "note": "-1 is never the stable charge.", "HSE06": 5.64, "DD-r²SCAN": 6.27, "HISS": 6.37, "r²SCAN": 4.92}, {"member": "Ge_Si–v_N", "note": "It lies on site 1 of N's 2 kinds (3 Si at a mean 1.73 Å in the crystal). Its own record has further notes.", "HSE06": 2.98, "DD-r²SCAN": 3.64, "HISS": 3.56, "r²SCAN": 2.43}, {"member": "Ge_Si–H_i", "note": "0 is never the stable charge. Its own record has further notes. In Ge_Si–H_i(0), Ge has left its site. In Ge_Si–H_i(-1), Ge has left its site.", "HSE06": 2.34, "DD-r²SCAN": 2.99, "HISS": 2.94, "r²SCAN": 1.72}, {"member": "B_Si–Ge_Si", "HSE06": 0.85, "DD-r²SCAN": 1.44, "r²SCAN": 0.38}, {"member": "C_Si–Ge_Si", "note": "Its own record has further notes.", "HSE06": 4.09, "DD-r²SCAN": 4.44, "HISS": 4.51, "r²SCAN": 3.33}, {"member": "Ge_Si–O_N", "note": "It lies on site 1 of N's 2 kinds (3 Si at a mean 1.73 Å in the crystal). 0 is never the stable charge. Its own record has further notes. In Ge_Si–O_N(0), Ge has left its site. In Ge_Si–O_N(-1), Ge has left its site.", "HSE06": 2.66, "DD-r²SCAN": 3.33, "HISS": 3.28, "r²SCAN": 2.03}, {"member": "Ge_Si–O_i", "note": "-1 is never the stable charge. Its own record has further notes.", "HSE06": 2.53, "DD-r²SCAN": 2.91, "HISS": 3.04, "r²SCAN": 1.71}, {"member": "Ge_Si–Mg_Si", "note": "Its own record has further notes. It's outside the gap in r²SCAN.", "HSE06": 0.65, "DD-r²SCAN": 0.85, "HISS": 0.93, "r²SCAN": -0.2}, {"member": "Al_Si–Ge_Si", "note": "Its own record has further notes.", "DD-r²SCAN": 1.15, "HISS": 1.02, "r²SCAN": 0.19}, {"member": "Ge_Si–Ti_Si", "note": "Its own record has further notes.", "HSE06": 3.6, "DD-r²SCAN": 4.02, "HISS": 3.79, "r²SCAN": 3.2}, {"member": "Ge_Si–Ge_Si", "note": "-1 is never the stable charge. Its own record has further notes.", "HSE06": 5.53, "DD-r²SCAN": 6.16, "HISS": 6.26, "r²SCAN": 4.81}, {"member": "Ge_Si–Hf_Si", "note": "-1 is never the stable charge. Its own record has further notes.", "HSE06": 4.68, "DD-r²SCAN": 5.24, "HISS": 5.28, "r²SCAN": 4.03}]}, {"quantity": "the mean of the two charges' relaxation energies, in eV", "methods_and_checks": ["DFT, in supercells of 120 to 224 sites, with the screened hybrid HSE06, r²SCAN with 1/ε∞ of exact exchange (DD-r²SCAN), the middle-range hybrid HISS and plain r²SCAN. Each has its own band edges and its own curves, along the line between the two charges' minima. A small v is a vacancy. These missed their lab check: 20 in HSE06, mostly in GaN, were too large by 0.17 eV on average (53% of their mean), as an offset and not a factor, though changes within a host were good to 28%."], "members": [{"member": "Ge_Si", "note": "-1 is never the stable charge. HSE06's, DD-r²SCAN's, HISS's and r²SCAN's rest on an extended curve.", "HSE06": 1.48, "r²SCAN": 1.39}, {"member": "Ge_Si–v_N", "note": "It lies on site 1 of N's 2 kinds (3 Si at a mean 1.73 Å in the crystal). Its own record has further notes.", "HSE06": 1.07, "HISS": 1.23}, {"member": "Ge_Si–H_i", "note": "0 is never the stable charge. Its own record has further notes. In Ge_Si–H_i(0), Ge has left its site. In Ge_Si–H_i(-1), Ge has left its site.", "DD-r²SCAN": 1.15, "HISS": 1.21, "r²SCAN": 1.03}, {"member": "B_Si–Ge_Si", "note": "HSE06's and r²SCAN's rest on an extended curve.", "HSE06": 0.81, "DD-r²SCAN": 0.94}, {"member": "C_Si–Ge_Si", "note": "Its own record has further notes. HSE06's, DD-r²SCAN's, HISS's and r²SCAN's rest on an extended curve.", "HSE06": 1.81, "DD-r²SCAN": 2.01, "HISS": 2.12, "r²SCAN": 1.7}, {"member": "Ge_Si–O_N", "note": "It lies on site 1 of N's 2 kinds (3 Si at a mean 1.73 Å in the crystal). 0 is never the stable charge. Its own record has further notes. In Ge_Si–O_N(0), Ge has left its site. In Ge_Si–O_N(-1), Ge has left its site.", "HSE06": 1.21, "DD-r²SCAN": 1.27, "HISS": 1.33, "r²SCAN": 1.14}, {"member": "Ge_Si–O_i", "note": "-1 is never the stable charge. Its own record has further notes. HSE06's, HISS's and r²SCAN's rest on an extended curve. In r²SCAN the relaxation energy of Ge_Si–O_i(0) is from a calculated point that the curves leave out, where the carrier has partly spread.", "HSE06": 3.37, "DD-r²SCAN": 3.47, "HISS": 3.84}, {"member": "Ge_Si–Mg_Si", "note": "Its own record has further notes. r²SCAN's rests on an extended curve. In HSE06, DD-r²SCAN and HISS the relaxation energy of Ge_Si–Mg_Si(0) is from a calculated point that the curves leave out, where the carrier has partly spread.", "HSE06": 2.53, "DD-r²SCAN": 2.76, "HISS": 3.1}, {"member": "Al_Si–Ge_Si", "note": "Its own record has further notes. HSE06's and r²SCAN's rest on an extended curve.", "HSE06": 0.76, "HISS": 0.98}, {"member": "Ge_Si–Ti_Si", "note": "Its own record has further notes.", "HSE06": 0.77, "HISS": 0.85, "r²SCAN": 0.72}, {"member": "Ge_Si–Ge_Si", "note": "-1 is never the stable charge. Its own record has further notes. HSE06's, DD-r²SCAN's, HISS's and r²SCAN's rest on an extended curve.", "DD-r²SCAN": 1.7, "HISS": 1.71, "r²SCAN": 1.48}, {"member": "Ge_Si–Hf_Si", "note": "-1 is never the stable charge. Its own record has further notes.", "HSE06": 0.96, "DD-r²SCAN": 1.06, "HISS": 1.03, "r²SCAN": 0.99}]}, {"quantity": "the classical barrier to capturing an electron, in eV, where the level is in the gap and the curves give one under 2.5", "methods_and_checks": ["DFT, in supercells of 120 to 224 sites, with the screened hybrid HSE06, r²SCAN with 1/ε∞ of exact exchange (DD-r²SCAN), the middle-range hybrid HISS and plain r²SCAN. Each has its own band edges and its own curves, along the line between the two charges' minima. A small v is a vacancy. These missed their lab check: half of 16 in HSE06 were 0.12 to 2.3 eV where the measured activation energy is under 0.09, so a high one doesn't show that the real capture is slow."], "members": [{"member": "Ge_Si", "note": "-1 is never the stable charge. HSE06's, DD-r²SCAN's, HISS's and r²SCAN's rest on an extended curve."}, {"member": "Ge_Si–v_N", "note": "It lies on site 1 of N's 2 kinds (3 Si at a mean 1.73 Å in the crystal). Its own record has further notes. DD-r²SCAN's rests on an extended curve."}, {"member": "Ge_Si–H_i", "note": "0 is never the stable charge. Its own record has further notes. In Ge_Si–H_i(0), Ge has left its site. In Ge_Si–H_i(-1), Ge has left its site."}, {"member": "B_Si–Ge_Si", "note": "HSE06's is over 2.5."}, {"member": "C_Si–Ge_Si", "note": "Its own record has further notes. HSE06's, DD-r²SCAN's, HISS's and r²SCAN's rest on an extended curve.", "HSE06": 0.05, "DD-r²SCAN": 0.0, "HISS": 0.06, "r²SCAN": 0.04}, {"member": "Ge_Si–O_N", "note": "It lies on site 1 of N's 2 kinds (3 Si at a mean 1.73 Å in the crystal). 0 is never the stable charge. Its own record has further notes. In Ge_Si–O_N(0), Ge has left its site. In Ge_Si–O_N(-1), Ge has left its site."}, {"member": "Ge_Si–O_i", "note": "-1 is never the stable charge. Its own record has further notes. HSE06's, DD-r²SCAN's, HISS's and r²SCAN's rest on an extended curve.", "HSE06": 0.05, "DD-r²SCAN": 0.0, "HISS": 0.06, "r²SCAN": 0.02}, {"member": "Ge_Si–Mg_Si", "note": "Its own record has further notes."}, {"member": "Al_Si–Ge_Si", "note": "Its own record has further notes. HSE06's is over 2.5."}, {"member": "Ge_Si–Ti_Si", "note": "Its own record has further notes."}, {"member": "Ge_Si–Ge_Si", "note": "-1 is never the stable charge. Its own record has further notes. HSE06's, DD-r²SCAN's, HISS's and r²SCAN's rest on an extended curve."}, {"member": "Ge_Si–Hf_Si", "note": "-1 is never the stable charge. Its own record has further notes.", "HSE06": 0.02, "HISS": 0.08, "r²SCAN": 0.0}]}, {"quantity": "the classical barrier to capturing a hole, in eV, where the level is in the gap and the curves give one under 2.5", "methods_and_checks": ["DFT, in supercells of 120 to 224 sites, with the screened hybrid HSE06, r²SCAN with 1/ε∞ of exact exchange (DD-r²SCAN), the middle-range hybrid HISS and plain r²SCAN. Each has its own band edges and its own curves, along the line between the two charges' minima. A small v is a vacancy. These missed their lab check: half of 16 in HSE06 were 0.12 to 2.3 eV where the measured activation energy is under 0.09, so a high one doesn't show that the real capture is slow."], "members": [{"member": "Ge_Si", "note": "-1 is never the stable charge. HSE06's is over 2.5."}, {"member": "Ge_Si–v_N", "note": "It lies on site 1 of N's 2 kinds (3 Si at a mean 1.73 Å in the crystal). Its own record has further notes. HSE06's rests on an extended curve."}, {"member": "Ge_Si–H_i", "note": "0 is never the stable charge. Its own record has further notes. In Ge_Si–H_i(0), Ge has left its site. In Ge_Si–H_i(-1), Ge has left its site. DD-r²SCAN's rests on an extended curve."}, {"member": "B_Si–Ge_Si", "note": "HSE06's, DD-r²SCAN's, HISS's and r²SCAN's rest on an extended curve.", "HSE06": 0.01, "HISS": 0.05, "r²SCAN": 0.01}, {"member": "C_Si–Ge_Si", "note": "Its own record has further notes. HSE06's is not found, as too few points count."}, {"member": "Ge_Si–O_N", "note": "It lies on site 1 of N's 2 kinds (3 Si at a mean 1.73 Å in the crystal). 0 is never the stable charge. Its own record has further notes. In Ge_Si–O_N(0), Ge has left its site. In Ge_Si–O_N(-1), Ge has left its site. r²SCAN's rests on an extended curve."}, {"member": "Ge_Si–O_i", "note": "-1 is never the stable charge. Its own record has further notes. r²SCAN's rests on an extended curve.", "HSE06": 0.01, "DD-r²SCAN": 0.0, "HISS": 0.01, "r²SCAN": 0.06}, {"member": "Ge_Si–Mg_Si", "note": "Its own record has further notes. HSE06's and DD-r²SCAN's rest on an extended curve."}, {"member": "Al_Si–Ge_Si", "note": "Its own record has further notes. HSE06's, DD-r²SCAN's, HISS's and r²SCAN's rest on an extended curve.", "HSE06": 0.0, "DD-r²SCAN": 0.07, "HISS": 0.01, "r²SCAN": 0.03}, {"member": "Ge_Si–Ti_Si", "note": "Its own record has further notes. HSE06's is over 2.5."}, {"member": "Ge_Si–Ge_Si", "note": "-1 is never the stable charge. Its own record has further notes. HSE06's is over 2.5."}, {"member": "Ge_Si–Hf_Si", "note": "-1 is never the stable charge. Its own record has further notes. HSE06's is over 2.5."}]}]}